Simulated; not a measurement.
{"formula": "Rb2RuBr4F2", "space_group": "C2/m", "property": "band gap", "method": {"name": "HSE06, without phonons or spin–orbit coupling", "program": "dft", "known_error": "In our one test on a magnet of a 4d or 5d metal HSE06's gap was about 2 eV wider than the measured one, and in 44 magnetic insulators of 3d metals it missed by 0.7 eV on average."}, "notes": ["Whether the gap is direct is judged in the zone of the magnetic cell, which is twice as large as the crystal's primitive cell and folds its bands.", "The remaining notes are on the crystal's structure and ground state.", "r²SCAN+rVV10 can choose the wrong magnetic order, or give one to a crystal that really has none."], "caution": "The crystal's structure or ground state is in some doubt; see the notes after the results.", "structure": {"cell": {"a": 11.826, "b": 7.335, "c": 7.286, "beta": 128.03}, "sites": [["Rb", "4i", 0.2506, 0, 0.6971], ["Ru", "2a", 0, 0, 0], ["Br", "8j", 0.034, 0.2411, 0.794], ["F", "4i", 0.1991, 0, 0.2515]], "relaxed_in": "r²SCAN+rVV10", "starting_structure": "a calculated one from the Alexandria database"}, "values": {"band_gap_eV": 2.29, "gap_type": "direct", "least_direct_gap_eV": 2.29}, "ground_state": {"method": "r²SCAN+rVV10", "program": "dft", "energy_above_hull_meV_per_atom": 20, "band_gap_eV": 0.87, "magnetic_order": "antiferromagnetic"}, "notes_on_the_results": {"notes": ["The remaining notes are on the crystal's structure and ground state.", "The ground state leaves out spin–orbit coupling, which is strong on Ru, and can change or remove the moments, and with them the order and any gap."]}, "run_times": {"this_property": ["HSE06 single point with band energies (18 atoms, 18 k-points, bands at 6 k-points, spin-polarised): 27 s on 16 vCPUs (AMD EPYC)."]}}